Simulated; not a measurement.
{"formula": "Tl(H2)(SH)", "space_group": "Pmc2_1", "property": "orbital make-up of the electronic states", "method": {"name": "r²SCAN+rVV10, with Löwdin's projections of the states", "program": "our DFT code", "known_error": "In our tests on 61 crystals, our DFT code and VASP agreed within 0.05 eV on a centre and 1 point on a share nine times in ten, but another choice of orbitals often changes a share by 10 to 60% of itself, and typically moves a centre by 0.1 eV, or by 0.3 for an early metal's d and 0.7 for a metal's p."}, "notes": ["Our DFT code projects the states on free atoms' orbitals, made orthogonal by Löwdin's method, and our own script averages over energy, so counts and shares are approximate.", "A shell's centre is the mean energy of the middle 80% of its filled states, over all its element's atoms, and its marks are the means around their 10% and 90% points. Its count includes its share of the bonds, so a formally empty shell has one too.", "Energies are from the valence-band top, and states are counted down to −12 eV, or −17 for Tl 6s, Tl 6p and S 3p. A shell may have gaps between its marks, so its centre is a mean and needn't be a level. Weight in a distant band can pull a mark far out, and the centre too.", "The shares of the highest filled and the lowest empty state are means over any states that are degenerate with them. Those within 0.3 eV can differ, since a flatter band nearby can outweigh that state.", "The rest of the states lies in shells that aren't named, such as most elements' outer s, or in no orbital, as between the atoms.", "These states are calculated without spin–orbit coupling, which would split Tl 6p.", "The remaining notes are on the crystal's structure and ground state.", "The gap in r²SCAN+rVV10 is typically 20 to 30% too narrow, by our tests.", "With spin–orbit coupling a gap in r²SCAN+rVV10 is usually too narrow, so it needn't be nearer the real one than the gap without."], "values": {"filled_shells": {"Tl 6s": {"electrons_per_atom": 1.9, "centre_eV": -4.1, "lower_mark_eV": -5.7, "upper_mark_eV": -0.7}, "Tl 6p": {"electrons_per_atom": 0.9, "centre_eV": null, "lower_mark_eV": null, "upper_mark_eV": -0.5}, "H 1s": {"electrons_per_atom": 0.8, "centre_eV": -6.14, "lower_mark_eV": -6.9, "upper_mark_eV": -4.4}, "S 3p": {"electrons_per_atom": 4.6, "centre_eV": -2.39, "lower_mark_eV": -5.3, "upper_mark_eV": -0.5}}, "shares_within_0.3_eV_of_the_valence_band_top_percent": {"S 3p": 58, "Tl 6s": 23, "Tl 6p": 16, "H 1s": 2, "the rest": 1}, "shares_within_0.3_eV_of_the_conduction_band_bottom_percent": {"Tl 6p": 83, "H 1s": 3, "S 3p": 3, "Tl 6s": 1, "the rest": 10}, "shares_of_the_highest_filled_state_percent": {"S 3p": 54, "Tl 6s": 26, "Tl 6p": 17, "H 1s": 2, "the rest": 1}, "shares_of_the_lowest_empty_state_percent": {"Tl 6p": 83, "H 1s": 3, "S 3p": 2, "Tl 6s": 1, "the rest": 11}}, "structure": {"cell": {"a": 4.031, "b": 6.631, "c": 7.175}, "sites": [["Tl", "2a", 0, 0.2176, 0], ["H", "2b", 0.5, 0.196, 0.4065], ["H", "2b", 0.5, 0.366, 0.6888], ["H", "2b", 0.5, 0.4763, 0.6669], ["S", "2b", 0.5, 0.0488, 0.2777]], "relaxed_in": "r²SCAN+rVV10", "starting_structure": "a calculated one from the Alexandria database"}, "ground_state": {"method": "r²SCAN+rVV10", "program": "our DFT code", "energy_above_hull_meV_per_atom": 39, "magnetic_order": "none"}, "notes_on_the_results": {"notes": ["Part of Tl 6p lies far down, among the s bands, which pull its lower mark down to −11.6 eV, and can pull its centre too, which comes out at −3.04 eV, so neither is given as a value."]}, "run_times": {"this_property": ["Our DFT code, r²SCAN+rVV10 single point with density of states (10 atoms, 96 k-points, 1,008-point k-mesh for the density of states): 23 s on 16 vCPUs (Intel Xeon)."]}}